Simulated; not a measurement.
{"formula": "C5H9N9O2S", "space_group": "P-1", "property": "orbital make-up of the electronic states", "method": {"name": "r²SCAN+rVV10, with Löwdin's projections of the states", "program": "our DFT code", "known_error": "In our tests on 61 crystals, our DFT code and VASP agreed within 0.05 eV on a centre and 1 point on a share nine times in ten, but another choice of orbitals often changes a share by 10 to 60% of itself, and typically moves a centre by 0.1 eV, or by 0.3 for an early metal's d and 0.7 for a metal's p."}, "notes": ["Our DFT code projects the states on free atoms' orbitals, made orthogonal by Löwdin's method, and our own script averages over energy, so counts and shares are approximate.", "A shell's centre is the mean energy of the middle 80% of its filled states, over all its element's atoms, and its marks are the means around their 10% and 90% points. Its count includes its share of the bonds, so a formally empty shell has one too.", "Energies are from the valence-band top, and states are counted down to −12 eV. A shell may have gaps between its marks, so its centre is a mean and needn't be a level. Weight in a distant band can pull a mark far out, and the centre too.", "The shares of the highest filled and the lowest empty state are means over any states that are degenerate with them. Those within 0.3 eV can differ, since a flatter band nearby can outweigh that state.", "The rest of the states lies in shells that aren't named, such as most elements' outer s, or in no orbital, as between the atoms.", "The remaining notes are on the crystal's structure and ground state.", "In a crystal of molecules, the gap in r²SCAN+rVV10 was typically 35 to 45% narrower than by G₀W₀ in our tests."], "caution": "Some of these results are doubtful; see the notes after them.", "values": {"filled_shells": {"C 2p": {"electrons_per_atom": 2.7, "centre_eV": -5.31, "lower_mark_eV": -10.0, "upper_mark_eV": -1.8}, "H 1s": {"electrons_per_atom": 0.6, "centre_eV": -5.89, "lower_mark_eV": -10.2, "upper_mark_eV": -3.2}, "O 2p": {"electrons_per_atom": 4.6, "centre_eV": -3.88, "lower_mark_eV": -8.1, "upper_mark_eV": -0.5}, "N 2p": {"electrons_per_atom": 3.3, "centre_eV": -4.71, "lower_mark_eV": -10.7, "upper_mark_eV": -1.4}, "S 3p": {"electrons_per_atom": 2.7, "centre_eV": -4.22, "lower_mark_eV": -6.5, "upper_mark_eV": -0.3}}, "shares_within_0.3_eV_of_the_valence_band_top_percent": {"O 2p": 44, "S 3p": 25, "C 2p": 11, "N 2p": 6, "H 1s": 4, "the rest": 10}, "shares_within_0.3_eV_of_the_conduction_band_bottom_percent": {"N 2p": 65, "C 2p": 22, "O 2p": 10, "the rest": 3}, "shares_of_the_highest_filled_state_percent": {"O 2p": 44, "S 3p": 26, "C 2p": 12, "N 2p": 5, "H 1s": 3, "the rest": 11}, "shares_of_the_lowest_empty_state_percent": {"N 2p": 65, "C 2p": 22, "O 2p": 10, "the rest": 3}}, "structure": {"cell": {"a": 4.359, "b": 10.285, "c": 12.067, "alpha": 67.63, "beta": 84.34, "gamma": 90.44}, "sites": [["C", "2i", 0.0239, 0.2321, 0.2715], ["C", "2i", 0.0645, 0.7235, 0.629], ["C", "2i", 0.0686, 0.2111, 0.4837], ["C", "2i", 0.3439, 0.8306, 0.1143], ["C", "2i", 0.3517, 0.5676, 0.1109], ["H", "2i", 0.1199, 0.6959, 0.3899], ["H", "2i", 0.0936, 0.8166, 0.1232], ["H", "2i", 0.1012, 0.5581, 0.13], ["H", "2i", 0.3638, 0.0746, 0.3323], ["H", "2i", 0.415, 0.9014, 0.1559], ["H", "2i", 0.419, 0.6239, 0.0148], ["H", "2i", 0.4379, 0.8685, 0.0197], ["H", "2i", 0.4547, 0.4655, 0.1434], ["H", "2i", 0.4858, 0.5058, 0.5993], ["O", "2i", 0.3441, 0.5854, 0.56], ["O", "2i", 0.3251, 0.6057, 0.316], ["N", "2i", 0.0243, 0.2374, 0.5851], ["N", "2i", 0.0571, 0.2158, 0.0997], ["N", "2i", 0.0877, 0.7181, 0.8347], ["N", "2i", 0.2017, 0.155, 0.6645], ["N", "2i", 0.2315, 0.1374, 0.2685], ["N", "2i", 0.2589, 0.6246, 0.6524], ["N", "2i", 0.2492, 0.1286, 0.1607], ["N", "2i", 0.273, 0.112, 0.5011], ["N", "2i", 0.3497, 0.0804, 0.6127], ["S", "2i", 0.4959, 0.3344, 0.8111]], "relaxed_in": "r²SCAN+rVV10", "starting_structure": "a measured one from the Crystallography Open Database"}, "ground_state": {"method": "r²SCAN+rVV10", "program": "our DFT code", "energy_above_hull_meV_per_atom": 359, "magnetic_order": "none"}, "notes_on_the_results": {"notes": ["What a shell has below the lowest energy that is counted, as in the 2s bands of N, O and F, is left out, so its count can be short. That limit may run through a band here, so the marks and centres of H 1s and N 2p may depend on it."]}, "run_times": {"this_property": ["Our DFT code, r²SCAN+rVV10 single point with density of states (52 atoms, 54 k-points, 390-point k-mesh for the density of states): 87 s on 16 vCPUs (AMD EPYC)."]}}